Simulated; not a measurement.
{"formula": "Ca4CuZn", "space_group": "P4/mmm", "property": "relaxed structure and formation energy", "method": {"name": "r²SCAN", "program": "dft", "known_error": "On alloys and other crystals with few anions or none in our tests, it missed measured formation enthalpies by 0.05 eV per atom and volumes by 1.5% on average. Its competing phases and elements may have used any of our builds. Put on one zero, their energies agreed within 0.13 meV per atom in nine of ten, but about one magnetic run in fifty ended in another state."}, "notes": ["A learned potential took the relaxation's first steps, and DFT finished it. No distortion of lower symmetry was looked for, except any that an order of spins or orbitals brings, so the crystal may be unstable against one.", "The hull is built from a list of measured and predicted phases of these elements, in the same method. Most of those were relaxed by a learned potential and then loosely by DFT, which in a few left the potential's cell as it was.", "In our tests the cohesive energies of 22 transition metals missed by 0.4 eV per atom on average, and a compound carries its elements' errors in proportion.", "The states at the Fermi level are averaged over about 0.1 eV.", "A label such as Ca1 counts that element's sites, in the structure's order.", "The formation energy is relative to fcc Ca, fcc Cu and hcp Zn.", "Our list of phases has no other structure of this formula, so none was compared."], "caution": "Some of these results are doubtful; see the notes after them.", "values": {"formation_energy_eV_per_atom": -0.087, "energy_above_hull_meV_per_atom": 40, "cohesive_energy_eV_per_atom": 2.37, "band_gap_eV": 0.0, "states_at_fermi_level_per_eV_per_atom": 0.74, "unenhanced_sommerfeld_coefficient_mJ_per_K2_per_mol_of_atoms": 1.75, "density_g_per_cm3": 2.72, "volume_Å3_per_atom": 29.4, "magnetic_order": "ferromagnetic", "kind_of_order_is_decided_in_this_method": false, "net_moment_μB_per_formula_unit": 0.2, "dimensions_of_bonding": 3, "is_polar": false, "nearest_neighbours_Å": {"Ca–Cu": 3.09, "Ca–Zn": 3.14}, "neighbours": {"Ca1": "4 Zn at 3.14 Å and 9 Ca (1 at 3.58, 4 at 3.65 and 4 at 4.05 Å)", "Ca2": "4 Cu at 3.09 Å and 9 Ca (1 at 3.39, 4 at 3.65 and 4 at 4.05 Å)", "Cu": "8 Ca at 3.09 Å [cube]", "Zn": "8 Ca at 3.14 Å [cube]"}, "shortest_distances_of_other_pairs_Å": {"Cu–Cu": 3.65, "Zn–Zn": 3.65}, "lowest_mixture_of_other_formulas": [{"formula": "Ca2Cu", "space_group": "Pnma", "share_of_atoms": 0.5, "formation_energy_eV_per_atom": -0.084, "structure_is_from": "the Materials Project"}, {"formula": "Ca2Zn", "space_group": "I4/mmm", "share_of_atoms": 0.5, "formation_energy_eV_per_atom": -0.171, "structure_is_by_analogy": true}], "energy_above_that_mixture_meV_per_atom": 40}, "structure": {"cell": {"a": 3.653, "c": 13.214}, "sites": [["Ca", "2g", 0, 0, 0.3646], ["Ca", "2h", 0.5, 0.5, 0.1283], ["Cu", "1a", 0, 0, 0], ["Zn", "1d", 0.5, 0.5, 0.5]], "relaxed_in": "r²SCAN", "before_relaxation": {"source": "a calculated one from the Alexandria database", "space_group": "P4/mmm", "cell": {"a": 3.688, "c": 12.972}, "sites": [["Ca", "2g", 0, 0, 0.3606], ["Ca", "2h", 0.5, 0.5, 0.1315], ["Cu", "1a", 0, 0, 0], ["Zn", "1d", 0.5, 0.5, 0.5]]}}, "notes_on_the_results": {"notes": ["The magnetic order is undecided, since no order with opposed spins was tried. DFT often gives a metal weak moments that the real one lacks, so this one's may not be real."]}, "run_times": {"relaxation_and_ground_state": ["The learned potential PET-MAD, first guess at the structure, which DFT may not use (6 atoms): 15 s on 4 vCPUs (AMD EPYC).", "r²SCAN single point, 4 runs (6 atoms): from 10 s (196 k-points, light settings) to 18 s (196 k-points, spin-polarised, light settings) on 4 vCPUs (AMD EPYC), summing to 56 s.", "r²SCAN relaxation, 3 runs (6 atoms, spin-polarised, 5 steps): from 16 s (200 k-points) to 22 s (484 k-points) on 16 vCPUs (AMD EPYC), summing to 57 s.", "r²SCAN single point with band energies (6 atoms, 484 k-points, bands at 141 k-points, spin-polarised): 21 s on 16 vCPUs (AMD EPYC).", "Together these used 26 vCPU-minutes."]}}